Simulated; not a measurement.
{"formula": "CsMoSbO6", "space_group": "Ima2", "property": "refractive index and optical absorption", "method": {"name": "r²SCAN by independent particles, moved to HSE06's gap, without excitons, local fields, phonons or spin–orbit coupling", "program": "dft", "known_error": "In our tests on 54 crystals with direct gaps over 1.2 eV, it missed the refractive index measured below the gap by 3% on average, while Abbe numbers were about a quarter too high, and absorption near the edge was often only half the measured."}, "notes": ["If p, d or f levels of Sb form a band edge, spin–orbit coupling mixes them, which can brighten a weak or forbidden transition, though not one that parity forbids, and can shrink the spread between polarisations.", "The onsets share the error of HSE06's gap. In our tests on 25 oxides of early transition metals to which it gave 2 to 4 eV, HSE06 missed the measured gap, mostly an edge of absorption, by 0.4 eV on average, and was usually too wide.", "Coordinates of k are in the reciprocal axes of the conventional cell.", "The remaining notes are on the crystal's structure and ground state.", "The gap in r²SCAN is typically 20 to 30% too narrow, by our tests."], "structure": {"cell": {"a": 7.192, "b": 10.185, "c": 7.553}, "sites": [["Cs", "4b", 0.25, 0.1291, 0], ["Mo", "4b", 0.25, 0.7381, 0.2644], ["Sb", "4a", 0, 0, 0.4785], ["O", "4b", 0.25, 0.0745, 0.4772], ["O", "4b", 0.25, 0.6802, 0.481], ["O", "8c", 0.0651, 0.6279, 0.167], ["O", "8c", 0.0649, 0.6307, 0.7937]], "relaxed_in": "r²SCAN", "starting_structure": "a guess, made by putting other elements into another crystal's structure, and relaxing or resizing it with learned potentials"}, "values": {"refractive_index_at_long_wavelengths": 2.06, "electronic_permittivity": 4.25, "refractive_index_at_589_nm": 2.14, "refractive_index_at_589_nm_by_polarisation": {"along a": 2.12, "along b": 2.19, "along c": 2.11}, "birefringence_at_long_wavelengths": 0.06, "birefringence_at_589_nm": 0.082, "abbe_number": 18, "onset_of_direct_absorption_at_1_per_μm_eV": 3.97, "onset_above_band_gap_eV": 0.09, "onset_of_direct_absorption_at_10_per_μm_eV": 4.12, "direct_absorption_at_589_nm_per_μm": 0, "efficiency_of_an_ideal_solar_cell_0.5_μm_thick_by_direct_absorption_percent": 0.0}, "ground_state": {"method": "r²SCAN", "program": "dft", "energy_above_hull_meV_per_atom": 0, "magnetic_order": "none"}, "notes_on_the_results": {"notes": ["Every transition is moved up by 1.01 eV, which makes the least direct gap 3.94 eV, as in HSE06. The band gap in HSE06 is 3.88 eV, and without phonons nothing is absorbed between the two.", "The transition across r²SCAN's least direct gap, at a point near k = (0.56, 0, 0), is weak: its Kane energy 2|p|²/m is 0.07 eV, as a mean over polarisations (0.00 along a, 0.00 along b and 0.20 along c). The first transition at that point whose mean Kane energy is 1 eV or more lies 1.48 eV higher.", "Some polarisation reaches 1 per μm at 3.94 eV, and at 4.07 eV all of them do, a spread of 0.13 eV. By axis, it is first reached at 4.07 eV along a, 4.02 eV along b and 3.94 eV along c.", "Up to 11 eV, the mean ε₂, smoothed by 0.1 eV, has peaks of 6.0 at 5.5 eV and 3.5 at 10.1 eV."]}, "run_times": {"this_property": ["HSE06 single point with band energies (18 atoms, 45 k-points, bands at 6 k-points): 34 s on 16 vCPUs (AMD EPYC).", "r²SCAN single point with independent-particle optics (18 atoms, 4×4×4 k-mesh, 142 bands, k·p interpolation between the k-points): 1.7 min on 4 vCPUs (Intel Xeon).", "r²SCAN single point with independent-particle optics (18 atoms, 4×4×4 k-mesh, 1 k-point for the optics, 40 empty bands): 52 s on 4 vCPUs (Intel Xeon).", "Together these used 19 vCPU-minutes."]}}